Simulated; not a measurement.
{"formula": "Hf2TaZn6", "space_group": "P6/mmm", "property": "electric field gradients and quadrupole couplings", "method": {"name": "r²SCAN", "program": "dft", "known_error": "In our tests on 74 crystals, 83 quadrupole couplings of various elements lay typically 10% from the measured ones, and within 25% four times in five, though small ones can be far off."}, "notes": ["The gradients are for atoms at rest. Vzz is the tensor's principal value of largest size. A coupling is the size of eQVzz/h, for the isotope's tabulated quadrupole moment Q (Stone, IAEA, INDC(NDS)-0833, 2021).", "Spin–orbit coupling is left out, which can move the gradients at and beside Hf and Ta. In our tests it moved some heavy elements' by next to nothing, and Bi's in Bi₂Se₃ by over half."], "caution": "Some of these results are doubtful; see the notes after them.", "values": {"sites": {"Hf": {"Vzz_1e21_V_per_m2": -35.9, "asymmetry": 0.0, "isotope": "177Hf", "quadrupole_coupling_size_MHz": 2921, "highest_NQR_line_MHz": 626}, "Ta": {"Vzz_1e21_V_per_m2": -39.0, "asymmetry": 0.0, "isotope": "181Ta", "quadrupole_coupling_size_MHz": 2986, "highest_NQR_line_MHz": 640}, "Zn": {"Vzz_1e21_V_per_m2": 4.6, "asymmetry": 0.1, "Vzz_axis": "along c", "isotope": "67Zn", "quadrupole_coupling_size_MHz": 13.6, "highest_NQR_line_MHz": 4.06}}}, "structure": {"cell": {"a": 7.363, "c": 3.057}, "sites": [["Hf", "2c", "1/3", "2/3", 0], ["Ta", "1a", 0, 0, 0], ["Zn", "6k", 0.3306, 0, 0.5]], "relaxed_in": "r²SCAN", "starting_structure": "a calculated one from the Alexandria database"}, "ground_state": {"method": "r²SCAN", "program": "dft", "energy_above_hull_meV_per_atom": 66, "magnetic_order": "none"}, "notes_on_the_results": {"notes": ["At Hf and Ta, a coarser mesh of k-points may change the gradient by up to a quarter, or by 0.04 × 10²¹ V/m² where it is small."]}, "run_times": {"this_property": ["r²SCAN single point with electric field gradients (9 atoms, 3,267 k-points): 24 s on 16 vCPUs (Intel Xeon).", "r²SCAN single point with electric field gradients (9 atoms, 1,701 k-points): 47 s on 4 vCPUs (Intel Xeon).", "Together these used 9.5 vCPU-minutes."]}}